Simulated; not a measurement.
{"formula": "WMnRh2", "space_group": "P4/mmm", "property": "optical response and colour of a metal", "method": {"name": "r²SCAN", "program": "dft", "known_error": "In our tests on 21 metals, its reflectance near 633 nm missed the measured one by 4 percentage points in the median, but by 19 to 28 in copper, TiN and AuAl₂, and in an earlier test by 38 in VN."}, "notes": ["The spectrum is that of independent particles, without local fields or spin–orbit coupling. The free electrons' damping isn't calculated, but taken as 0.1 eV. The transitions between bands are smeared by 0.1 eV, and their lifetimes, which would smooth peaks and dips, are left out.", "A reflectance is a flat surface's at normal incidence, and the colour is that of its mirror reflection in daylight. They and ε are means over polarisations. The film is free-standing and has that mean ε, and the sunlight is AM1.5G. The sphere is far smaller than the wavelength, and a value for a range is a mean over photon energy.", "These are the figures of the magnetic order that is given, and can change much with that order. The plasma energy and colour can be far off if the moments are false.", "The lowest plasmon is taken as the first energy at which ε₁ rises through zero with an ε₂ under 2, or under 5 if that zero is sharp. The strongest peak of energy loss can lie far higher. Over 8 eV ε₁ often grazes zero, so the plasmon can be many eV wide, and another zero could have counted. Its energy hasn't been tested against measurement.", "The remaining notes are on the crystal's structure and ground state.", "r²SCAN can give a metal moments that are too large, or that the real one lacks, and can choose the wrong order."], "values": {"unscreened_plasma_energy_of_free_electrons_eV": 5.21, "least_unscreened_plasma_energy_over_polarisations_eV": 4.85, "polarisation_of_plasmon_and_onset": "along c", "lowest_plasmon_eV": 10.09, "interband_onset_eV": null, "reflectance_percent": {"450 nm": 62, "550 nm": 63, "633 nm": 62, "650 nm": 61}, "permittivity_at_633_nm": {"ε1": 11, "ε2": 42}, "interband_ε2": {"0.5 eV": 43, "0.75 eV": 39, "1 eV": 34, "1.25 eV": 33, "1.5 eV": 33, "2 eV": 42, "3 eV": 29, "5 eV": 9.1}, "colour_CIELAB": {"L*": 84, "a*": -1, "b*": 1, "C*": 1}, "sunlight_absorbed_by_an_opaque_piece_percent": 37, "daylight_through_a_10_nm_film_percent": 10, "width_of_hyperbolic_range_eV": 0.0, "absorption_of_a_small_sphere_in_water_um2_per_um3": {"400 to 700 nm": 7.5, "700 to 1350 nm": 3.6}, "mean_interband_ε2_from_800_to_2500_nm": 36}, "structure": {"cell": {"a": 3.879, "c": 3.735}, "sites": [["W", "1a", 0, 0, 0], ["Mn", "1c", 0.5, 0.5, 0], ["Rh", "2e", 0, 0.5, 0.5]], "relaxed_in": "r²SCAN", "starting_structure": "a calculated one from the Alexandria database"}, "ground_state": {"method": "r²SCAN", "program": "dft", "energy_above_hull_meV_per_atom": 131, "magnetic_order": "ferrimagnetic"}, "notes_on_the_results": {"notes": ["The free electrons' plasma energy is 5.21 eV (4.8 across c and 5.9 along c). The plasmon is given for light polarised along c, where the crystal conducts best. That polarisation's ε₁ first rises through zero at 1.14 eV, but with an ε₂ of 26 that is too damped to count as a plasmon. The lowest zero that is sharp, or has little loss, is the plasmon at 10.09 eV.", "Up to 8 eV, the mean ε₂ of the transitions between bands has a local peak of 42 at 2.0 eV. For light polarised along c, the ε₂ of the transitions between bands is already over 1 at 0.3 eV, the lowest energy that is looked at, so no onset is given. A clear window, in which it stays under 1 just above the plasmon, is looked for only where the plasmon lies under 5 eV.", "The absorption of a small sphere of it in water has no strong, clear peak between 0.5 and 5 eV, but rises to 50 μm² per μm³ by 5 eV. The sphere's plasmon needs ε₁ near −3.5 and a small ε₂.", "From 0.88 eV to 1.13 eV, ε₁ is negative for one polarisation and positive for another, and that is the widest of several such stretches. But to count as hyperbolic it has to be larger in size than ε₂ in both, and no such range is 0.05 eV wide. Within that stretch it comes nearest at 1.03 eV, where ε is 7.1 + 40i across c and −5.2 + 28i along c."]}, "run_times": {"this_property": ["r²SCAN single point with independent-particle optics (4 atoms, 3,744 k-points, 1,872-point k-mesh for the optics, 73 bands, k·p interpolation between the k-points, spin-polarised): 1.9 min on 4 vCPUs (AMD EPYC)."]}}